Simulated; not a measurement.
{"material": "amorphous SiO₂/largely crystalline HfO₂ with an oxide layer of 75% Sr and 25% La", "family": "dipole layers between amorphous silica and largely crystalline hafnia", "design": {"dopant": "La", "codopant": "Sr", "share": 75}, "added_cations_1e14_per_cm2": {"La": 1.81, "Sr": 5.44}, "method": "Learned potentials made this structure. NEP89 quenched the two films, and PET-MAD relaxed them, and then, with every mass set to 25 u, melted the middle of the stack at 5000 K, held it at 3200 K for 4.5 ps, cooled it to 1400 K in 9 ps and then to 100 K, and relaxed it. r²SCAN at 500 eV (PAW, Γ point, dipole correction) then relaxed it for up to 12 steps, towards 0.12 eV/Å. Atoms tagged 0 stayed where the potentials put them, and those tagged 2 moved as one body. The undoped stacks' and crystalline oxides' values were calculated beforehand in the DFT code, with the same PAW files. A threshold shift is the vacuum step of a blank, which is the same stack with a layer of HfO₂, less this stack's.", "check_against_measurements": "This method missed its check: for six elements, differences between mean shifts were 0.32 V off, where 0.25 was allowed and predicting no change gives 0.44. That supports a large change's direction, and not its size. The other quantities are unchecked. Measured with Sr alone, in other stacks: the most negative of five caps of unknown dose (Kirsch et al., Applied Physics Letters, 2008), whose shifts were 0.25 to 0.6 V in size (Sivasubramani et al., VLSI Symposium 2007).", "limits": "There is no silicon channel, gate metal or fixed charge, and the layer was put at the interface by hand. The potentials have no explicit long-range electrostatics. PET-MAD's energies favour large dipoles more than r²SCAN's do, so it probably exaggerates differences between layers. The slab's free faces can set its gap. The melt's height is fixed by an assumed volume for each oxide, which the added thickness mostly repeats.", "note": "This is one small glass. Its step scatters from glass to glass by 0.6 to 1.2 V, depending on the layer, so only the mean of many is a prediction. A state's shares are as the DFT code divides it among the atoms, and another division would give other shares.", "zero_of_the_shifts": "The blank only adds HfO₂ to HfO₂, which should shift nothing, yet its vacuum step lies 0.26 ± 0.05 V from that of the stack with no layer, for an unknown cause. So the zero of these shifts is unsure by about that much, and those from the blank were mostly more negative than the measured ones.", "threshold_shift_of_all_cells_V": {"mean": -1.017, "standard_error": 0.077, "cells": 128, "mean_from_the_stack_with_no_layer": -0.752}, "r2SCAN": {"vacuum_step_hafnia_less_silica_eV": -1.081, "slab_gap_eV": 3.81, "highest_filled_state_shares": {"O": 0.91, "Si": 0.01, "Hf": 0.0, "Sr": 0.03, "La": 0.05}, "lowest_empty_state_shares": {"O": 0.57, "Si": 0.01, "Hf": 0.24, "Sr": 0.17, "La": 0.01}, "threshold_shift_V": -0.76, "largest_force_left_eV_per_angstrom": 0.297, "dopants": {"La": {"effective_coordination_number": 5.06, "oxygen_bond_angstrom": 2.406, "share_of_its_oxygens_on_Si": 0.27, "share_of_its_oxygens_on_Hf": 0.64}, "Sr": {"effective_coordination_number": 4.89, "oxygen_bond_angstrom": 2.524, "share_of_its_oxygens_on_Si": 0.62, "share_of_its_oxygens_on_Hf": 0.33}}, "Si_O_Si_bridges": 44, "oxygens_on_one_Si": 9, "O_O_bonds": 0}, "structure_from_the_learned_potentials": {"cell_angstrom": [10.5, 10.5, 29.0], "elements": "O Si O Si O O Si Si O Si O Si O O O O Si O O O O Si Si O O O Si O O O O O Si O O O O Si O O O O Si O O Si Si Si O O O Si O O Si O O O O O O Si Si O O O O O Si Si Si Si O Hf O O Hf O O O Hf Hf O O O Hf O Hf O Hf O O Hf O O O O Hf O O O O O Hf Hf O O Hf Hf O O Hf Hf O Hf O O Hf O O O O O O O O Hf O Hf O Hf O O O O O O Hf O O O Hf Hf Hf Sr La Sr La O O Sr Sr O O O O Sr O O Sr O", "tags": "00111000011111000101011110011001010101110110101111110011011000000000001111222222211212111121222212111111212122222222212111122221112212121111211111111111111111111", "positions_angstrom": [[10.264, 2.8, 5.279], [2.263, 7.018, 6.824], [7.934, 5.528, 12.68], [8.24, 0.837, 13.678], [4.237, 7.727, 10.287], [3.798, 2.827, 8.069], [10.419, 5.594, 7.319], [8.931, 3.667, 5.788], [3.517, 6.931, 5.821], [4.194, 7.088, 13.579], [4.384, 1.164, 9.998], [3.549, 2.546, 9.65], [7.62, 3.893, 10.894], [4.761, 8.456, 12.729], [2.628, 7.058, 8.404], [5.298, 7.05, 7.645], [6.586, 6.3, 8.237], [6.741, 0.534, 14.275], [7.691, 7.498, 8.302], [8.894, 6.322, 10.376], [1.378, 5.684, 6.641], [2.66, 2.585, 13.609], [5.456, 8.196, 11.239], [9.243, 2.274, 9.708], [0.67, 0.132, 10.911], [4.754, 1.205, 6.127], [3.985, 2.627, 6.464], [6.885, 1.499, 9.824], [0.134, 2.581, 11.959], [5.816, 10.239, 8.098], [1.142, 0.468, 5.91], [6.764, 7.335, 11.509], [9.658, 3.0, 8.35], [2.436, 1.349, 12.442], [2.437, 2.69, 5.916], [2.389, 5.858, 10.77], [10.167, 6.987, 8.096], [7.529, 5.61, 11.07], [4.028, 3.773, 10.634], [5.874, 9.706, 10.71], [7.506, 3.908, 5.002], [1.621, 8.344, 10.448], [5.776, 0.391, 9.578], [3.308, 9.922, 7.22], [4.196, 2.388, 14.039], [5.055, 7.336, 6.057], [0.599, 9.478, 9.783], [9.05, 7.405, 9.198], [6.445, 5.695, 9.728], [7.955, 1.511, 12.137], [9.608, 8.826, 9.793], [3.318, 4.845, 11.666], [1.452, 8.335, 6.316], [1.031, 9.946, 8.316], [2.737, 7.227, 9.978], [2.014, 2.23, 10.008], [5.306, 8.948, 5.834], [4.307, 5.844, 12.481], [1.532, 2.484, 14.692], [5.923, 6.235, 5.192], [10.247, 4.506, 8.502], [1.723, 9.815, 6.894], [6.281, 4.722, 5.763], [6.855, 5.044, 7.252], [4.933, 3.802, 5.835], [8.547, 2.899, 7.171], [9.44, 5.187, 6.098], [0.447, 2.175, 7.764], [0.943, 2.064, 6.195], [4.836, 10.209, 6.792], [1.211, 1.656, 11.325], [7.97, 2.346, 10.735], [10.168, 7.018, 14.187], [9.159, 1.285, 19.844], [0.595, 6.464, 23.935], [0.59, 8.905, 23.996], [9.344, 2.517, 23.574], [2.341, 6.513, 21.976], [4.09, 6.462, 23.933], [2.342, 1.265, 21.992], [2.341, 7.759, 23.565], [4.028, 4.132, 18.53], [2.324, 5.461, 18.288], [9.341, 9.238, 22.183], [2.714, 7.455, 14.062], [5.844, 2.517, 23.574], [2.02, 2.897, 18.638], [5.856, 1.412, 19.718], [7.434, 7.462, 16.157], [2.326, 6.728, 19.873], [5.838, 6.517, 21.975], [4.378, 4.66, 16.618], [0.594, 5.1, 22.458], [2.342, 3.983, 22.177], [7.593, 8.905, 23.998], [0.592, 3.662, 23.992], [7.545, 7.837, 19.671], [9.342, 7.761, 23.566], [9.585, 2.838, 18.563], [7.582, 0.09, 20.248], [5.842, 2.792, 18.154], [5.273, 6.749, 14.72], [4.003, 5.36, 20.28], [9.335, 6.811, 19.84], [4.092, 10.352, 22.474], [0.607, 5.404, 20.284], [9.345, 6.513, 21.979], [5.912, 6.09, 16.547], [7.593, 10.353, 22.476], [5.844, 3.988, 22.179], [7.593, 1.22, 23.951], [2.342, 2.515, 23.574], [0.592, 10.352, 22.475], [9.346, 3.983, 22.175], [7.595, 5.099, 22.456], [0.595, 1.218, 23.951], [4.09, 8.904, 23.994], [0.522, 4.325, 18.367], [4.093, 1.218, 23.95], [7.251, 4.578, 16.579], [2.274, 8.105, 18.21], [9.232, 5.416, 18.434], [7.596, 5.371, 20.364], [5.843, 9.242, 22.187], [7.596, 3.662, 23.989], [5.843, 1.269, 21.992], [5.841, 7.76, 23.565], [4.096, 0.055, 20.315], [5.832, 6.798, 19.914], [9.624, 0.149, 18.171], [4.092, 5.099, 22.457], [2.341, 9.238, 22.183], [4.078, 7.926, 20.166], [9.343, 1.264, 21.993], [0.599, 0.375, 20.308], [7.59, 6.465, 23.929], [2.386, 0.085, 18.331], [2.508, 1.4, 19.879], [0.407, 4.374, 16.457], [7.546, 2.586, 20.001], [4.091, 3.66, 23.99], [7.61, 4.124, 18.61], [0.66, 9.319, 18.791], [4.044, 9.248, 18.647], [0.781, 8.77, 13.038], [7.632, 9.094, 17.679], [6.004, 2.634, 15.649], [8.007, 7.55, 13.872], [8.863, 2.008, 14.631], [5.346, 7.752, 17.924], [4.989, 0.612, 12.701], [0.056, 1.849, 16.313], [5.61, 0.006, 18.206], [9.789, 8.011, 18.139], [5.865, 5.33, 18.578], [2.454, 4.027, 12.763], [9.915, 4.101, 13.579], [4.157, 2.577, 19.994], [0.636, 8.003, 20.296], [1.411, 6.476, 15.912], [9.091, 9.937, 13.589]]}, "structure_after_r2SCAN": {"cell_angstrom": [10.5, 10.5, 29.0], "elements": "O Si O Si O O Si Si O Si O Si O O O O Si O O O O Si Si O O O Si O O O O O Si O O O O Si O O O O Si O O Si Si Si O O O Si O O Si O O O O O O Si Si O O O O O Si Si Si Si O Hf O O Hf O O O Hf Hf O O O Hf O Hf O Hf O O Hf O O O O Hf O O O O O Hf Hf O O Hf Hf O O Hf Hf O Hf O O Hf O O O O O O O O Hf O Hf O Hf O O O O O O Hf O O O Hf Hf Hf Sr La Sr La O O Sr Sr O O O O Sr O O Sr O", "tags": "00111000011111000101011110011001010101110110101111110011011000000000001111222222211212111121222212111111212122222222212111122221112212121111211111111111111111111", "positions_angstrom": [[10.264, 2.8, 5.279], [2.263, 7.018, 6.824], [7.647, 5.64, 12.666], [8.164, 0.926, 13.637], [4.295, 7.883, 10.143], [3.798, 2.827, 8.069], [10.419, 5.594, 7.319], [8.931, 3.667, 5.788], [3.517, 6.931, 5.821], [4.215, 7.208, 13.274], [4.322, 1.17, 9.977], [3.508, 2.564, 9.636], [7.713, 3.958, 10.928], [4.795, 8.593, 12.534], [2.628, 7.058, 8.404], [5.298, 7.05, 7.645], [6.586, 6.3, 8.237], [6.681, 0.567, 14.246], [7.691, 7.498, 8.302], [8.89, 6.303, 10.36], [1.378, 5.684, 6.641], [2.695, 2.782, 13.572], [5.535, 8.352, 11.074], [9.221, 2.256, 9.689], [0.651, 0.206, 10.917], [4.754, 1.205, 6.127], [3.985, 2.627, 6.464], [6.792, 1.703, 9.727], [0.062, 2.679, 11.96], [5.816, 10.239, 8.098], [1.142, 0.468, 5.91], [6.845, 7.504, 11.308], [9.658, 3.0, 8.35], [2.362, 1.501, 12.5], [2.437, 2.69, 5.916], [2.441, 5.959, 10.71], [10.167, 6.987, 8.096], [7.474, 5.684, 11.037], [4.043, 3.799, 10.568], [5.97, 9.874, 10.663], [7.506, 3.908, 5.002], [1.688, 8.451, 10.449], [5.763, 0.511, 9.525], [3.308, 9.922, 7.22], [4.24, 2.538, 13.926], [5.055, 7.336, 6.057], [0.61, 9.535, 9.797], [9.058, 7.41, 9.202], [6.402, 5.68, 9.719], [7.852, 1.514, 12.061], [9.645, 8.815, 9.826], [3.392, 4.937, 11.544], [1.452, 8.335, 6.316], [1.031, 9.946, 8.316], [2.787, 7.339, 9.945], [1.975, 2.301, 10.037], [5.306, 8.948, 5.834], [4.463, 5.938, 12.236], [1.662, 2.917, 14.757], [5.923, 6.235, 5.192], [10.247, 4.506, 8.502], [1.723, 9.815, 6.894], [6.281, 4.722, 5.763], [6.855, 5.044, 7.252], [4.933, 3.802, 5.835], [8.547, 2.899, 7.171], [9.44, 5.187, 6.098], [0.447, 2.175, 7.764], [0.943, 2.064, 6.195], [4.836, 10.209, 6.792], [1.15, 1.747, 11.353], [7.939, 2.4, 10.695], [10.065, 6.966, 13.865], [8.684, 1.73, 19.559], [0.113, 6.926, 23.632], [0.108, 9.368, 23.694], [8.862, 2.98, 23.271], [1.858, 6.975, 21.674], [3.608, 6.925, 23.631], [1.859, 1.728, 21.69], [1.858, 8.221, 23.263], [3.626, 4.606, 18.237], [1.856, 5.825, 17.947], [8.859, 9.7, 21.881], [2.699, 7.482, 13.669], [5.361, 2.98, 23.272], [1.33, 3.256, 18.388], [5.378, 1.84, 19.415], [7.13, 7.846, 16.013], [1.841, 7.138, 19.56], [5.356, 6.979, 21.673], [3.924, 5.195, 16.326], [0.112, 5.562, 22.156], [1.859, 4.446, 21.874], [7.11, 9.368, 23.696], [0.11, 4.124, 23.69], [7.059, 8.289, 19.432], [8.859, 8.224, 23.264], [9.04, 3.317, 18.32], [7.105, 0.527, 19.922], [5.469, 3.203, 17.859], [5.251, 6.922, 14.437], [3.518, 5.8, 19.969], [8.852, 7.262, 19.555], [3.61, 10.814, 22.172], [0.134, 5.847, 19.971], [8.862, 6.976, 21.677], [5.634, 6.488, 16.345], [7.111, 10.816, 22.174], [5.361, 4.45, 21.877], [7.111, 1.682, 23.649], [1.86, 2.978, 23.272], [0.11, 10.814, 22.172], [8.863, 4.446, 21.872], [7.113, 5.562, 22.153], [0.113, 1.681, 23.648], [3.608, 9.366, 23.692], [-0.007, 4.793, 18.013], [3.611, 1.68, 23.647], [6.886, 4.951, 16.355], [1.823, 8.54, 18.001], [8.753, 5.887, 18.12], [7.145, 5.818, 20.078], [5.361, 9.704, 21.884], [7.113, 4.125, 23.686], [5.36, 1.732, 21.69], [5.359, 8.222, 23.263], [3.62, 0.503, 20.008], [5.361, 7.259, 19.624], [9.162, 0.615, 17.885], [3.609, 5.562, 22.155], [1.859, 9.701, 21.881], [3.617, 8.366, 19.891], [8.86, 1.727, 21.691], [0.118, 0.784, 20.023], [7.108, 6.928, 23.627], [1.901, 0.533, 17.996], [1.997, 1.828, 19.562], [-0.085, 4.568, 16.109], [7.052, 3.012, 19.801], [3.609, 4.123, 23.688], [7.189, 4.514, 18.403], [0.186, 9.727, 18.525], [3.575, 9.672, 18.366], [0.715, 8.806, 12.996], [7.172, 9.59, 17.439], [6.052, 2.853, 15.441], [7.952, 7.683, 13.821], [8.682, 2.2, 14.527], [4.913, 8.184, 17.655], [4.926, 0.662, 12.654], [-0.023, 2.118, 16.199], [5.136, 0.448, 17.894], [9.264, 8.492, 17.934], [5.409, 5.727, 18.333], [2.538, 4.22, 12.718], [9.59, 4.302, 13.417], [3.649, 3.013, 19.582], [0.165, 8.432, 20.031], [1.774, 5.761, 15.22], [9.092, 10.079, 13.615]]}, "run_times": ["melt and quench of 2 cells with the learned potential PET-MAD, 64 runs (161 atoms): 2,054 to 5,359 s each on 4 vCPUs (AMD EPYC, Intel Xeon).", "r²SCAN relaxation, 128 runs (161 atoms): 134 to 1,491 s each on 16 vCPUs (AMD EPYC, Intel Xeon).", "HSE06 single point, 4 runs (161 atoms): 350 to 534 s each on 16 vCPUs (AMD EPYC)."]}